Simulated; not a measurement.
{"material": "amorphous Hf₀.₈Al₀.₂O₁.₃₈N₀.₃₅ on monolayer WSe₂", "family": "amorphous insulators on monolayer channels", "design": {"channel": "WSe2", "host": "Hf", "guest": "Al", "share": 0.2, "nitrogen": 0.2}, "what": "one periodic stack of amorphous Hf₀.₈Al₀.₂O₁.₃₈N₀.₃₅ and monolayer WSe₂, with two interfaces", "formula": "Al9Hf37W12H8N17O66Se24", "method": "A stack is periodic, with one perfect trigonal prismatic sheet of 12 formula units between the two faces of a film of the insulator. The film was melted and quenched alone by the learned potential PET-MAD, with every mass set to 25 u, and four hydrogens on each face, which extra anions balance (two H₂O in an oxide). Restraints kept it within 21 Å, the anions apart, and each hydrogen on an anion near its face. That potential, with D3's dispersion, laid the sheet on the film and set the stack's height. Then r²SCAN+rVV10 relaxed its atoms for up to about eight steps at Γ, and r²SCAN at one other k-point lined up the sheet and the film's middle by the potentials at their atoms. The insulator's edges are medians over 6 cells of the glass alone, which PET-MAD quenched and r²SCAN relaxed. They are from PBE0 with 1/ε∞ of exact exchange, in one snapshot of PET-MAD's zero-point and 300 K vibrations. The sheet is cut from the 2H crystal, as r²SCAN+rVV10 relaxes that. Its edges are the free sheet's in HSE06, each moved as spin–orbit coupling moves r²SCAN's. The code is our DFT code, but for the crystal, the spin–orbit shifts and the glass's ε∞, which are VASP's.", "check_against_measurements": {"summary": "This method failed its check, against 20 barriers for holes by photoemission on MoS₂ and WS₂ of one or more layers. A change of insulator was 1.31 eV off (root mean square), where 0.5 was allowed and predicting no change gives 1.28. The values were 1.0 eV off, and the worst, one each of TiO₂ and ZnO, 2.5 eV. Three changes of channel on silica were 0.95 eV off, against 0.57. Six conduction edges by internal photoemission were from 0.4 eV too low to 1.4 eV too high. These figures are from before hydrogen was tethered to the anions in the melt. The channel's gap, which the barrier for electrons subtracts, is unchecked, as are the density, the permittivity and the bonds.", "properties": {}}, "caveats": ["The barriers rest on the dipoles of the film's faces, which the potential and the assumed amount of hydrogen set, and the standard errors leave that out. The potential feels no long-range field, and nothing keeps a film unpolarised. So a stack's barriers are for the film's middle, between faces whose own can differ by 2 eV. An insulator that is grown on a sheet may meet it quite differently, and its screening of the sheet's gap isn't included.", "A stack has a gap if r²SCAN gives it over 0.3 eV at its one k-point. The others are averaged in, and the mean is unsound if they are the majority.", "By our own rule, a cell is partly crystallised if its cations' strongest Bragg peak is over half a perfect crystal's. Glassy ones have 0.15 to 0.4 of it, and some lie between.", "The hybrid's gaps of these glasses can miss those of real films by about 2 eV either way. Silica's is 9.9 eV against a measured 8.9 (Afanas'ev and Stesmans, 2000).", "The quick quench leaves defects in some films, such as molecules of water, or silicon with under four anions."], "this_stack": {"electron_barrier_ev": 1.022, "hole_barrier_ev": 2.085, "r2scan_gap_at_one_k_point_ev": 2.262}, "mean_of_all_stacks": {"electron_barrier_ev": 1.366, "hole_barrier_ev": 1.744, "percent_with_a_gap": 100.0}, "partly_crystallised": false, "strongest_bragg_peak_of_the_cations": 0.32, "closest_pair_across_without_hydrogen": {"atoms": "Se–O", "angstrom": 2.91}, "hydrogens_on_no_anion": 0, "oxygens_with_two_or_more_hydrogens": 0, "quench_ps": 14.1, "structure_from_learned_potential": {"lattice_angstrom": [[11.424, 0.0, 0.0], [-5.712, 9.894, 0.0], [0.0, 0.0, 24.174]], "sites_fractional": [["W", 0.1541, 0.6638, 0.0689], ["Se", 0.821, 0.3293, 0.9999], ["Se", 0.8194, 0.3304, 0.1378], ["W", 0.3208, 0.9964, 0.0687], ["Se", 0.9872, 0.6631, 0.9998], ["Se", 0.9871, 0.6629, 0.1366], ["W", 0.1528, 0.1619, 0.0694], ["Se", 0.8203, 0.8299, 0.0001], ["Se", 0.8203, 0.8285, 0.1377], ["W", 0.32, 0.4965, 0.0697], ["Se", 0.9868, 0.1629, 0.0007], ["Se", 0.9867, 0.1624, 0.1385], ["W", 0.4872, 0.83, 0.0692], ["Se", 0.1527, 0.4962, 0.0014], ["Se", 0.1532, 0.4966, 0.1381], ["W", 0.4859, 0.3278, 0.0683], ["Se", 0.1539, 0.9966, 1.0], ["Se", 0.1542, 0.9957, 0.1379], ["W", 0.6528, 0.6631, 0.0686], ["Se", 0.319, 0.3288, 0.0008], ["Se", 0.3204, 0.3288, 0.138], ["W", 0.8202, 0.9962, 0.0693], ["Se", 0.4857, 0.6626, 0.0003], ["Se", 0.4871, 0.6631, 0.138], ["W", 0.6541, 0.1627, 0.0687], ["Se", 0.3209, 0.8295, 0.0001], ["Se", 0.3201, 0.83, 0.1377], ["W", 0.8201, 0.4958, 0.0683], ["Se", 0.4876, 0.1621, 0.9994], ["Se", 0.4878, 0.1629, 0.1371], ["W", 0.9876, 0.8301, 0.0686], ["Se", 0.6529, 0.4959, 0.9997], ["Se", 0.6516, 0.4947, 0.1358], ["W", 0.9861, 0.3289, 0.0696], ["Se", 0.6541, 0.9957, 0.0001], ["Se", 0.6537, 0.9968, 0.1382], ["N", 0.2283, 0.3856, 0.513], ["O", 0.9942, 0.4248, 0.5613], ["O", 0.5909, 0.7409, 0.3497], ["O", 0.072, 0.3445, 0.7069], ["O", 0.823, 0.6458, 0.6628], ["O", 0.4468, 0.5468, 0.4457], ["N", 0.4387, 0.8795, 0.6343], ["Al", 0.5924, 0.4003, 0.5515], ["Al", 0.1693, 0.8816, 0.5377], ["N", 0.1449, 0.2406, 0.6162], ["Hf", 0.8755, 0.3962, 0.4886], ["Hf", 0.7495, 0.1472, 0.7908], ["O", 0.4222, 0.1807, 0.2666], ["O", 0.9061, 0.1901, 0.3641], ["Hf", 0.6086, 0.686, 0.4974], ["O", 0.7145, 0.2818, 0.4395], ["Hf", 0.7753, 0.7712, 0.3797], ["Hf", 0.9351, 0.7826, 0.6081], ["O", 0.855, 0.537, 0.4481], ["Hf", 0.433, 0.853, 0.55], ["Hf", 0.3377, 0.3945, 0.581], ["N", 0.1169, 0.7533, 0.594], ["O", 0.0473, 0.6982, 0.3728], ["O", 0.744, 0.5914, 0.348], ["O", 0.9955, 0.895, 0.7952], ["N", 0.3807, 0.4794, 0.6586], ["Hf", 0.7073, 0.4794, 0.7965], ["N", 0.7366, 0.8688, 0.452], ["Hf", 0.617, 0.5542, 0.6777], ["O", 0.0627, 0.1303, 0.4751], ["O", 0.4296, 0.7398, 0.4785], ["O", 0.7131, 0.6667, 0.7531], ["Hf", 0.0308, 0.2321, 0.5441], ["Hf", 0.3599, 0.3198, 0.448], ["O", 0.3239, 0.0941, 0.8124], ["N", 0.5524, 0.381, 0.7316], ["Hf", 0.459, 0.0698, 0.446], ["O", 0.6298, 0.4137, 0.6273], ["O", 0.0826, 0.966, 0.5615], ["N", 0.3849, 0.9128, 0.3899], ["Hf", 0.8088, 0.3261, 0.6213], ["Hf", 0.9566, 0.4293, 0.7478], ["O", 0.5175, 0.3798, 0.8403], ["O", 0.9317, 0.8144, 0.3012], ["O", 0.6147, 0.1741, 0.6366], ["Hf", 0.4708, 0.2282, 0.6553], ["O", 0.325, 0.1329, 0.4512], ["N", 0.3158, 0.6391, 0.3741], ["Hf", 0.4977, 0.8245, 0.4018], ["Hf", 0.3803, 0.2823, 0.7763], ["O", 0.7449, 0.378, 0.5492], ["Al", 0.222, 0.3334, 0.6929], ["O", 0.8851, 0.2072, 0.6081], ["N", 0.6229, 0.7385, 0.6562], ["Hf", 0.9205, 0.1381, 0.6828], ["O", 0.7655, 0.5715, 0.8683], ["Al", 0.0034, 0.0486, 0.7849], ["O", 0.8731, 0.021, 0.5451], ["O", 0.2921, 0.3913, 0.7646], ["O", 0.2468, 0.4462, 0.8879], ["Hf", 0.9237, 0.7573, 0.7382], ["O", 0.0867, 0.8639, 0.6869], ["O", 0.542, 0.5331, 0.5558], ["O", 0.2144, 0.3609, 0.4032], ["O", 0.6444, 0.0283, 0.4159], ["O", 0.3049, 0.218, 0.6946], ["O", 0.4184, 0.2729, 0.5761], ["N", 0.915, 0.9346, 0.647], ["O", 0.3639, 0.4515, 0.2821], ["O", 0.8019, 0.7657, 0.5499], ["O", 0.4436, 0.7056, 0.7408], ["N", 0.9713, 0.9315, 0.3981], ["Hf", 0.4275, 0.5463, 0.3523], ["O", 0.0884, 0.5598, 0.4647], ["O", 0.2823, 0.8262, 0.7652], ["O", 0.6284, 0.0837, 0.2997], ["N", 0.0833, 0.6075, 0.2778], ["N", 0.4584, 0.3777, 0.3725], ["N", 0.15, 0.1326, 0.3255], ["O", 0.077, 0.1224, 0.7185], ["Hf", 0.9465, 0.9254, 0.4863], ["O", 0.3087, 0.6382, 0.5801], ["Hf", 0.4215, 0.6751, 0.6551], ["O", 0.5914, 0.0883, 0.8417], ["O", 0.5302, 0.1829, 0.3739], ["Hf", 0.1348, 0.0639, 0.6447], ["Hf", 0.1471, 0.3606, 0.8216], ["Hf", 0.902, 0.5791, 0.3078], ["O", 0.1235, 0.1766, 0.8273], ["Hf", 0.3396, 0.2724, 0.3035], ["Al", 0.7512, 0.8866, 0.6056], ["Hf", 0.6649, 0.4294, 0.4038], ["O", 0.0447, 0.8036, 0.4841], ["O", 0.9154, 0.5907, 0.7657], ["Hf", 0.7294, 0.0258, 0.4924], ["O", 0.423, 0.0648, 0.7119], ["Al", 0.0224, 0.668, 0.4429], ["O", 0.3828, 0.8495, 0.2744], ["Hf", 0.6641, 0.8553, 0.7312], ["O", 0.7192, 0.9903, 0.658], ["O", 0.7926, 0.3946, 0.3421], ["N", 0.8348, 0.0231, 0.7659], ["Hf", 0.4405, 0.0025, 0.7886], ["O", 0.2237, 0.6594, 0.6835], ["Hf", 0.0489, 0.1584, 0.3891], ["Hf", 0.1168, 0.5837, 0.6099], ["O", 0.7041, 0.6328, 0.4421], ["Al", 0.2775, 0.6723, 0.7548], ["Hf", 0.2542, 0.5335, 0.4537], ["Al", 0.0851, 0.9489, 0.3356], ["Hf", 0.2727, 0.8784, 0.6723], ["O", 0.8158, 0.2376, 0.7097], ["Al", 0.5808, 0.0227, 0.6706], ["O", 0.763, 0.3421, 0.789], ["O", 0.297, 0.036, 0.6244], ["Hf", 0.7356, 0.1968, 0.3617], ["O", 0.8866, 0.2228, 0.4868], ["O", 0.9499, 0.4847, 0.6644], ["O", 0.5673, 0.0399, 0.5161], ["O", 0.8112, 0.5653, 0.2369], ["O", 0.5511, 0.3729, 0.4783], ["Hf", 0.2232, 0.7414, 0.3321], ["Hf", 0.4386, 0.044, 0.3107], ["O", 0.9484, 0.2935, 0.8125], ["O", 0.3201, 0.916, 0.509], ["O", 0.1466, 0.5359, 0.7877], ["O", 0.2187, 0.9216, 0.3156], ["N", 0.5858, 0.9836, 0.745], ["O", 0.6183, 0.8505, 0.5526], ["H", 0.7172, 0.5387, 0.2392], ["H", 0.4503, 0.8322, 0.2593], ["H", 0.1021, 0.5788, 0.2406], ["H", 0.914, 0.812, 0.262], ["H", 0.2708, 0.4137, 0.9203], ["H", 0.8524, 0.6423, 0.8801], ["H", 0.2297, 0.0431, 0.8237], ["H", 0.5178, 0.3916, 0.8797]]}, "structure_after_r2scan": {"lattice_angstrom": [[11.424, 0.0, 0.0], [-5.712, 9.894, 0.0], [0.0, 0.0, 24.174]], "sites_fractional": [["W", 0.1173, 0.5924, 0.0668], ["Se", 0.7831, 0.2582, 0.9982], ["Se", 0.7825, 0.2591, 0.1371], ["W", 0.2834, 0.9252, 0.0673], ["Se", 0.95, 0.5922, 0.9978], ["Se", 0.9519, 0.592, 0.1355], ["W", 0.1163, 0.0921, 0.0678], ["Se", 0.7829, 0.7588, 0.9984], ["Se", 0.7839, 0.7588, 0.1368], ["W", 0.2832, 0.4253, 0.0678], ["Se", 0.9494, 0.0921, 0.9987], ["Se", 0.9496, 0.0917, 0.1371], ["W", 0.45, 0.7591, 0.0675], ["Se", 0.1145, 0.4235, 0.9991], ["Se", 0.1164, 0.4259, 0.1368], ["W", 0.4489, 0.2574, 0.0676], ["Se", 0.1166, 0.9258, 0.9984], ["Se", 0.1165, 0.9248, 0.1367], ["W", 0.617, 0.5922, 0.0678], ["Se", 0.2829, 0.2583, 0.9984], ["Se", 0.283, 0.2585, 0.1371], ["W", 0.7831, 0.9252, 0.0678], ["Se", 0.4513, 0.5929, 0.999], ["Se", 0.45, 0.5924, 0.1369], ["W", 0.6164, 0.0923, 0.0676], ["Se", 0.2841, 0.7591, 0.9978], ["Se", 0.2827, 0.7584, 0.1364], ["W", 0.7838, 0.4253, 0.0672], ["Se", 0.4499, 0.0919, 0.9981], ["Se", 0.4494, 0.0909, 0.1368], ["W", 0.95, 0.7585, 0.0673], ["Se", 0.6156, 0.4249, 0.9986], ["Se", 0.6159, 0.4238, 0.136], ["W", 0.9486, 0.258, 0.0681], ["Se", 0.6169, 0.9258, 0.9985], ["Se", 0.6162, 0.9256, 0.1369], ["N", 0.2375, 0.4036, 0.5128], ["O", 0.0014, 0.4475, 0.5622], ["O", 0.5997, 0.761, 0.35], ["O", 0.084, 0.3669, 0.7049], ["O", 0.8354, 0.6681, 0.663], ["O", 0.4542, 0.5651, 0.4451], ["N", 0.4493, 0.8994, 0.6353], ["Al", 0.6006, 0.4189, 0.5516], ["Al", 0.1775, 0.8977, 0.5364], ["N", 0.1559, 0.2615, 0.6161], ["Hf", 0.8823, 0.4143, 0.4892], ["Hf", 0.7623, 0.1676, 0.7914], ["O", 0.4309, 0.2002, 0.2668], ["O", 0.9132, 0.2072, 0.3633], ["Hf", 0.6158, 0.7053, 0.4966], ["O", 0.7212, 0.2982, 0.4403], ["Hf", 0.7824, 0.7879, 0.3798], ["Hf", 0.9474, 0.8038, 0.6079], ["O", 0.8605, 0.5529, 0.448], ["Hf", 0.4425, 0.8727, 0.5504], ["Hf", 0.3484, 0.4168, 0.5813], ["N", 0.1272, 0.7715, 0.5936], ["O", 0.0515, 0.7139, 0.3719], ["O", 0.7471, 0.6066, 0.3485], ["O", 0.999, 0.9106, 0.7942], ["N", 0.394, 0.4994, 0.6598], ["Hf", 0.7185, 0.4975, 0.7974], ["N", 0.748, 0.8891, 0.4522], ["Hf", 0.6289, 0.574, 0.679], ["O", 0.0719, 0.1486, 0.4742], ["O", 0.442, 0.7623, 0.4782], ["O", 0.7265, 0.6767, 0.7547], ["Hf", 0.0415, 0.2507, 0.5433], ["Hf", 0.3652, 0.3355, 0.4487], ["O", 0.339, 0.1179, 0.8142], ["N", 0.5633, 0.3968, 0.7317], ["Hf", 0.4709, 0.0913, 0.4467], ["O", 0.6401, 0.4363, 0.6277], ["O", 0.0958, 0.9857, 0.5616], ["N", 0.3943, 0.9345, 0.3901], ["Hf", 0.8213, 0.3472, 0.622], ["Hf", 0.9698, 0.4491, 0.7484], ["O", 0.5267, 0.4043, 0.839], ["O", 0.941, 0.8268, 0.3], ["O", 0.6265, 0.1956, 0.6379], ["Hf", 0.4833, 0.2497, 0.6565], ["O", 0.3332, 0.15, 0.4523], ["N", 0.3247, 0.6591, 0.3741], ["Hf", 0.5048, 0.8448, 0.4009], ["Hf", 0.3891, 0.301, 0.7762], ["O", 0.7517, 0.3961, 0.5498], ["Al", 0.2324, 0.3525, 0.6933], ["O", 0.8957, 0.2274, 0.6073], ["N", 0.6351, 0.759, 0.6578], ["Hf", 0.9332, 0.1592, 0.6816], ["O", 0.7687, 0.5739, 0.8726], ["Al", 0.0164, 0.0684, 0.7847], ["O", 0.8837, 0.0402, 0.5451], ["O", 0.3022, 0.4116, 0.7649], ["O", 0.2647, 0.4642, 0.8889], ["Hf", 0.936, 0.7726, 0.7386], ["O", 0.0977, 0.8824, 0.6863], ["O", 0.5509, 0.5526, 0.5549], ["O", 0.2197, 0.3797, 0.403], ["O", 0.6529, 0.0484, 0.4175], ["O", 0.3156, 0.2389, 0.6946], ["O", 0.4285, 0.294, 0.5773], ["N", 0.9278, 0.9572, 0.6465], ["O", 0.3747, 0.4707, 0.282], ["O", 0.8108, 0.7859, 0.551], ["O", 0.4566, 0.7263, 0.7417], ["N", 0.9794, 0.9488, 0.3975], ["Hf", 0.4368, 0.5652, 0.3522], ["O", 0.096, 0.5782, 0.4645], ["O", 0.2963, 0.8455, 0.7667], ["O", 0.6334, 0.0966, 0.3015], ["N", 0.0867, 0.6248, 0.2769], ["N", 0.4621, 0.3931, 0.3729], ["N", 0.159, 0.1497, 0.3266], ["O", 0.0889, 0.1447, 0.7186], ["Hf", 0.9556, 0.9438, 0.4853], ["O", 0.3202, 0.6558, 0.5808], ["Hf", 0.4331, 0.6943, 0.6558], ["O", 0.6043, 0.1077, 0.8422], ["O", 0.5389, 0.2042, 0.3741], ["Hf", 0.1478, 0.0852, 0.6441], ["Hf", 0.1602, 0.3799, 0.8233], ["Hf", 0.9027, 0.5951, 0.3057], ["O", 0.1391, 0.1964, 0.8268], ["Hf", 0.3467, 0.2901, 0.3029], ["Al", 0.7626, 0.9049, 0.6052], ["Hf", 0.6697, 0.4431, 0.4034], ["O", 0.0511, 0.8196, 0.4839], ["O", 0.9313, 0.6102, 0.7681], ["Hf", 0.7392, 0.0452, 0.4933], ["O", 0.4317, 0.087, 0.7149], ["Al", 0.0274, 0.6837, 0.4419], ["O", 0.3889, 0.8675, 0.2743], ["Hf", 0.6752, 0.8799, 0.7315], ["O", 0.7306, 0.0105, 0.6578], ["O", 0.799, 0.4117, 0.3423], ["N", 0.8469, 0.0435, 0.7663], ["Hf", 0.4517, 0.0226, 0.7903], ["O", 0.2361, 0.6803, 0.6846], ["Hf", 0.0571, 0.1781, 0.3886], ["Hf", 0.1282, 0.6039, 0.6108], ["O", 0.713, 0.6524, 0.4429], ["Al", 0.2896, 0.691, 0.7557], ["Hf", 0.2615, 0.5513, 0.4527], ["Al", 0.0924, 0.965, 0.3357], ["Hf", 0.2862, 0.9014, 0.6748], ["O", 0.8289, 0.2583, 0.7094], ["Al", 0.5938, 0.0437, 0.6699], ["O", 0.776, 0.3617, 0.7884], ["O", 0.3107, 0.0574, 0.6263], ["Hf", 0.7429, 0.2139, 0.3619], ["O", 0.8965, 0.2425, 0.4873], ["O", 0.9609, 0.5063, 0.6653], ["O", 0.5771, 0.0593, 0.5173], ["O", 0.803, 0.5689, 0.2363], ["O", 0.5574, 0.3892, 0.4784], ["Hf", 0.2271, 0.7568, 0.3313], ["Hf", 0.445, 0.062, 0.3115], ["O", 0.9623, 0.3119, 0.8121], ["O", 0.3298, 0.9342, 0.5089], ["O", 0.1597, 0.5538, 0.7884], ["O", 0.2264, 0.9389, 0.316], ["N", 0.5983, 0.0076, 0.7447], ["O", 0.6279, 0.8702, 0.5534], ["H", 0.7059, 0.5234, 0.2355], ["H", 0.4606, 0.8537, 0.2614], ["H", 0.1043, 0.5965, 0.2395], ["H", 0.9212, 0.8319, 0.2615], ["H", 0.2966, 0.4347, 0.9197], ["H", 0.859, 0.6277, 0.8865], ["H", 0.2629, 0.084, 0.8392], ["H", 0.5325, 0.4196, 0.8785]]}, "definitions": "The barrier for holes is the channel's valence edge less the insulator's, and that for electrons is the insulator's conduction edge less the channel's. By our own rule, the glass's valence edge passes over one filled level for every 20 anions, which in oxides usually puts it 0.2 to 0.7 eV under the highest, and with nitrogen can put it further. Its conduction edge passes over up to as many empty levels that are spread over fewer than ten atoms.", "run_times": ["r²SCAN and HSE06 on the channel in our DFT code, 2 runs (3 to 12 atoms): 24 to 45 s each on 16 vCPUs (AMD EPYC, Intel Xeon).", "melt, quench and vibrations of the glass with PET-MAD, 6 runs (109 atoms): 2,021 to 3,197 s each on 4 vCPUs (AMD EPYC).", "r²SCAN relaxation of the glass in our DFT code, 6 runs (109 atoms): 165 to 440 s each on 16 vCPUs (AMD EPYC).", "levels of the glass in our DFT code, once with HSE06 and twice with dielectric-dependent PBE0, 6 runs (109 atoms): 573 to 859 s each on 16 vCPUs (AMD EPYC, Intel Xeon).", "melt and quench of the film with PET-MAD, 16 runs (137 atoms): 1,731 to 6,063 s each on 4 vCPUs (AMD EPYC).", "relaxation of the sheet on the film with PET-MAD and D3, 16 runs (173 atoms): 442 to 648 s each on 4 vCPUs (AMD EPYC).", "r²SCAN+rVV10 relaxation of the stack in our DFT code, 16 runs (173 atoms): 139 to 261 s each on 16 vCPUs (AMD EPYC, Intel Xeon)."]}